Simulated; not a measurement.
{"formula": "CuRuO4", "space_group": "Pnc2", "property": "Mössbauer parameters", "of": {"nucleus": "99Ru"}, "method": {"name": "r²SCAN", "program": "dft", "known_error": "In our tests its isomer shifts missed 11 measured ones by 0.06 mm/s on average, of a range of 1.9."}, "notes": ["The parameters are for atoms at rest. Velocities are for the γ ray of 89.4 keV. They are calculated without the U, on the structure and in the magnetic order that r²SCAN+U gave. The coupling is eQVzz, for the excited level's tabulated quadrupole moment Q of +231 mb (Stone, IAEA, INDC(NDS)-0833, 2021).", "The hyperfine field rests on the calculated magnetic order, leaves out its orbital and dipolar parts, which can be as large, and isn't given as a value. In our tests on two oxides, with parallel spins, it was 0.9 and 2.9 times the measured one.", "The isomer shift is against Ru metal, from the density at the nucleus by a straight line that is fitted to the measured shifts of 11 sites. Four of those are complex ions, which we calculated in salts of our own choice. We haven't compared this nucleus's calculated couplings with measured ones.", "The gradients are those of the magnetic state, whose order, uneven filling of the orbitals or slight distortion can give a site a gradient or an asymmetry that the structure's symmetry forbids.", "The gradient at Ru depends on how its open d shell is filled, which spin–orbit coupling, left out here, can change. In our tests on four salts of Fe with nearly degenerate d orbitals, the splittings were mostly 1.6 to 3 times too large.", "The remaining notes are on the crystal's structure and ground state.", "r²SCAN+U can choose the wrong magnetic order, or give one to a crystal that really has none."], "caution": "The crystal's structure or ground state is in some doubt; see the notes after the results.", "structure": {"cell": {"a": 4.905, "b": 4.399, "c": 5.629}, "sites": [["Cu", "2a", 0, 0, 0], ["Ru", "2b", 0.5, 0, 0.3195], ["O", "4c", 0.188, 0.2254, 0.2755], ["O", "4c", 0.3348, 0.7446, 0.5492]], "relaxed_in": "r²SCAN+U (U = 3 eV on Cu)", "starting_structure": "a calculated one from the Alexandria database"}, "values": {"sites": {"Ru": {"isomer_shift_mm_per_s": 0.13, "quadrupole_coupling_mm_per_s": -1.05, "Vzz_1e21_V_per_m2": -13.6, "asymmetry": 0.13, "Vzz_axis": "towards a neighbouring O", "contact_hyperfine_field_T": null}}}, "ground_state": {"method": "r²SCAN+U", "program": "dft", "energy_above_hull_meV_per_atom": 54, "magnetic_order": "antiferromagnetic"}, "notes_on_the_results": {"notes": ["At Ru the calculation gives a contact hyperfine field of size 33.0 T.", "By Löwdin's projections, Ru's d orbitals hold 5.98 electrons, and dxy + dx²−y² − (dxz + dyz)/2 − dz² is +0.04, with z along the axis of Vzz. These counts move charge from anions to cations, so they compare only between sites with like neighbours, and to about 0.03 electron. A positive imbalance makes Vzz more positive, but uneven p orbitals, which aren't counted, often outweigh it.", "The remaining notes are on the crystal's structure and ground state.", "The electrons with a U may settle in several states, and this is the lowest that a search found in this cell.", "The crystal comes out as a metal with its U, which suits insulators: a U favours moments, and an order of charges or orbitals that would open a gap can be missed.", "The ground state leaves out spin–orbit coupling, which is strong on Ru, and can change or remove the moments, and with them the order and any gap."]}, "run_times": {"this_property": ["r²SCAN single point (12 atoms, 72 k-points, spin-polarised): 50 s on 4 vCPUs (AMD EPYC).", "r²SCAN single point, 2 runs (12 atoms, 672 k-points, spin-polarised): 87 s to 2.0 min each on 16 vCPUs (AMD EPYC).", "r²SCAN single point with electric field gradients, 2 runs (12 atoms, spin-polarised): 1.8 min (672 k-points) and 3.6 min (1,440 k-points) on 16 vCPUs (AMD EPYC).", "Together these used 2.4 vCPU-hours."]}}